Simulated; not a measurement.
{"formula": "ZnVSiO5", "space_group": "P-1", "property": "band gap", "method": {"name": "HSE06, without phonons or spin–orbit coupling", "program": "dft", "known_error": "In our tests on seven magnetic oxides of Ti or V, HSE06's gap was 0.9 to 2.2 eV wider than the measured one."}, "notes": ["The least direct gap is taken within one spin.", "HSE06's band edges were sought on its k-mesh, at points where the ground state's bands lie at or near their edges, and where its own levels pointed to a narrower gap. So a place that symmetry doesn't fix is usually taken from those bands, and is only rough.", "Excitations within a partly filled d shell can absorb light far below this gap.", "Coordinates of k are in the reciprocal axes of the conventional cell.", "The remaining notes are on the crystal's structure and ground state.", "r²SCAN+U can choose the wrong magnetic order, or give one to a crystal that really has none.", "A U can give moments to a compound with one d electron that really has none, as it does the metal SrVO₃, and VO₂, whose ions really pair."], "caution": "The crystal's structure or ground state is in some doubt; see the notes after the results.", "values": {"band_gap_eV": 2.79, "gap_type": "indirect", "valence_top_at": "near k = (0.3, 0.44, −0.41)", "conduction_bottom_at": "zone-boundary point k = (0, 0.5, 0)", "least_direct_gap_eV": 2.87, "least_direct_gap_at": "near k = (−0.13, 0.52, 0.01)", "sizes_of_the_largest_moments_within_atomic_spheres_μB": {"V": 0.81}}, "structure": {"cell": {"a": 5.139, "b": 5.46, "c": 7.087, "alpha": 106.6, "beta": 107.04, "gamma": 101.23}, "sites": [["Zn", "2i", 0.274, 0.6627, 0.2733], ["V", "1a", 0, 0, 0], ["V", "1b", 0, 0, 0.5], ["Si", "2i", 0.3154, 0.6461, 0.7571], ["O", "2i", 0.0818, 0.6514, 0.8727], ["O", "2i", 0.1026, 0.955, 0.2715], ["O", "2i", 0.2389, 0.7682, 0.5719], ["O", "2i", 0.3379, 0.3415, 0.6667], ["O", "2i", 0.3653, 0.1888, 0.0675]], "relaxed_in": "r²SCAN+U (U = 1 eV on V)", "starting_structure": "a calculated one from the Alexandria database"}, "ground_state": {"method": "r²SCAN+U", "program": "dft", "energy_above_hull_meV_per_atom": 46, "band_gap_eV": 1.24, "magnetic_order": "ferromagnetic", "kind_of_order_is_decided_in_this_method": false}, "notes_on_the_results": {"notes": ["Both edges belong to the majority spin.", "The remaining notes are on the crystal's structure and ground state.", "The magnetic order is undecided, since the lowest states are too close to rank with confidence.", "The gap depends on the order: in r²SCAN+U and on the same k-points, another state, with opposed spins and no net moment, has a gap that is 0.11 eV wider."]}, "run_times": {"this_property": ["HSE06 single point with band energies (16 atoms, 45 k-points, bands at 11 k-points, spin-polarised): 55 s on 16 vCPUs (AMD EPYC)."]}}